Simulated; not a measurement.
{"formula": "NbRuSb", "space_group": "F-43m", "property": "Raman spectrum", "method": {"name": "harmonic modes at Γ, from force constants, Born charges and Raman tensors by perturbation theory in r²SCAN, with Placzek's formula for a powder's areas at 532 nm and 300 K, off resonance", "program": "The DFT code, with our own scripts for the modes, their symmetries and their areas", "known_error": "In our tests on 40 insulators, half of 110 measured Raman lines were met within 1.4%, and nine in ten within 7%; the line of largest area was the one that is measured strongest in 8 of 10 crystals (whose spectra we took from memory), and no efficiency was set against a measured one."}, "notes": ["Strongest means of largest area. Widths aren't calculated, and a narrow line may stand taller.", "Only a few kinds of bond are examined in naming a mode's motion, so it may also stretch others.", "The values leave out spin–orbit coupling."], "caution": "Some of these results are doubtful; see the notes after them.", "values": {"lines_allowed_by_symmetry": 2, "strongest_line_cm-1": 187, "strongest_line_percent_of_area": 79, "strongest_line_efficiency_1e-9_per_cm_per_sr": 10000, "total_efficiency_1e-9_per_cm_per_sr": 13000, "lines": [{"frequency_cm-1": 187, "symmetry": "T2", "area_percent_of_strongest": 100, "kinetic_energy_and_motion": "Nb 58%, Sb 42%"}, {"frequency_cm-1": 229, "symmetry": "T2", "area_percent_of_strongest": 27, "kinetic_energy_and_motion": "Ru 68%, Sb 20%; stretches Ru–Sb"}], "optical_modes_by_where_symmetry_allows_them": {"Raman and infrared": "2T2"}, "mean_electronic_permittivity": 20.12}, "structure": {"cell": {"a": 6.162}, "sites": [["Nb", "4a", 0, 0, 0], ["Ru", "4c", 0.25, 0.25, 0.25], ["Sb", "4b", 0.5, 0.5, 0.5]], "relaxed_in": "r²SCAN", "starting_structure": "a calculated one from the Materials Project"}, "ground_state": {"method": "r²SCAN", "program": "dft", "energy_above_hull_meV_per_atom": 0, "magnetic_order": "none"}, "notes_on_the_results": {"notes": ["With a least direct gap of only 1.77 eV in r²SCAN, the Raman strengths are rough, and in our test a gap of 1.2 eV gave ZnO the wrong strongest line. They grow fast as a gap narrows, so any error in the gap shows in them, and a laser of 2.33 eV that is near the real gap, or above it, gives other strengths, by resonance.", "Polar modes are given at their transverse frequencies, with only the Raman area that is scattered within about 15 cm⁻¹ of those. Their longitudinal and oblique waves scatter at other frequencies, up to 297 cm⁻¹, and are left out of the lines, the total and the shares.", "A separate calculation of its harmonic spectrum, by frozen waves, found no imaginary mode at its own wavevectors.", "The remaining notes are on the crystal's structure and ground state.", "Without spin–orbit coupling, a narrow gap in r²SCAN of a compound of Sb, Te, Hg or Tl can be too wide as well as too narrow."]}, "run_times": {"this_property": ["r²SCAN DFPT Γ-point phonons, permittivity and Born charges with their ground state (3 atoms, 6×6×6 k-mesh, further k-points of its own for the field's response): 14 s on 4 vCPUs (AMD EPYC).", "r²SCAN DFPT Raman tensors and χ⁽²⁾ with their ground state (3 atoms, 6×6×6 k-mesh, further k-points of its own for the field's response): 14 s on 16 vCPUs (Intel Xeon).", "Together these used 4.7 vCPU-minutes."]}}